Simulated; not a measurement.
{"formula": "CsCeO(AsO4)", "space_group": "C2/c", "property": "Bader charges", "method": {"name": "r²SCAN, with Bader's analysis of the density", "program": "our DFT code", "known_error": "In our tests on over 100 crystals, our DFT code's and VASP's mean charges of an element differed by 0.01 e in the median, and by about 0.3 e at most, in perchlorates, where our DFT code's match a calculation with all the electrons."}, "notes": ["Sites are numbered by element in the order of the structure's list, and are given only where an element's atoms differ by 0.05 e or more.", "A Bader charge is not an oxidation state: in a salt it's usually smaller, and in an alloy it also counts how the atoms share the space.", "Our own script averages the atoms' charges, and gives any maximum of the density on a bond between two like atoms of a non-metal or metalloid to those atoms.", "The remaining notes are on the crystal's structure and ground state.", "The gap in r²SCAN is typically 20 to 30% too narrow, by our tests."], "structure": {"cell": {"a": 7.643, "b": 10.312, "c": 8.081, "beta": 115.36}, "sites": [["Cs", "4e", 0, 0.3372, 0.25], ["Ce", "4a", 0, 0, 0], ["As", "4e", 0, 0.6933, 0.25], ["O", "4e", 0, 0.0539, 0.25], ["O", "8f", 0.0746, 0.2103, 0.6216], ["O", "8f", 0.1851, 0.4036, 0.8862]], "relaxed_in": "r²SCAN", "starting_structure": "a calculated one from the Alexandria database"}, "values": {"mean_charges_e": {"Cs": 0.87, "Ce": 2.45, "As": 2.82, "O": -1.23}, "charges_of_unlike_sites_e": {"O1": -1.11, "O2": -1.26, "O3": -1.26}, "mean_basin_volumes_Å3": {"Cs": 33.5, "Ce": 16.6, "As": 8.1, "O": 17.1}}, "ground_state": {"method": "r²SCAN", "program": "our DFT code", "energy_above_hull_meV_per_atom": 54, "magnetic_order": "none"}, "run_times": {"this_property": ["Our DFT code, r²SCAN single point with Bader charges (16 atoms, 150 k-points): 49 s on 16 vCPUs (Intel Xeon)."]}}